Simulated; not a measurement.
{"step": "Ni(CH3NC(CH3)NCH2)(Me-amd)* → Ni(Me-amd)* + CH3NC(CH3)NCH2*", "abbreviations": {"Me-amd": "N,N'-dimethylacetamidinate, C4H9N2"}, "face": "NiAl(110)", "about": "Part of a network of reactions for the thermal atomic layer deposition of NiAl on itself. The slab was cut from the crystal at rev-vdW-DF2's lattice (a = 2.881 Å), and is 6.2 Å thick, with its lowest 50% of atoms held and Al and Ni outermost. In rev-vdW-DF2 it had the lowest surface energy of 8 endings of 5 low-index faces that aren't polar, each in its smallest cell, at chemical potentials midway between those of the film's equilibria with its two neighbouring solids. In rev-vdW-DF2's tests of this slab with Cl, CO and an adatom, a finer k-mesh than the energies' moved an energy of adsorption by up to 0.02 eV (1.2%), a wider cell (where the site was the same) by 0.01 eV (1.1%), and more held layers by 0.04 eV (2.9%), where the percentages are of those energies' mean size.", "method": "Plane-wave PAW DFT in our DFT code. rev-vdW-DF2 made the structures and vibrations, from starts that learned potentials proposed, and r²SCAN+rVV10, optB88-vdW and RPBE are single points on those structures. optB88-vdW is close kin to rev-vdW-DF2, so their agreement shows little, and RPBE has no dispersion, so it binds large fragments too weakly. A star marks what is adsorbed. Each fragment is alone in its cell on a clean face, where a film that grows is crowded and rough. Energies are electronic, with no zero-point energy unless they say so. The slab is Al56Ni56, with its lowest 56 atoms held, in a cell of 1.64 nm² by 25 Å, with a dipole correction. Its k-mesh is 2×2 shifted for structures and 3×3 for energies, which are extrapolated from a Gaussian smearing of 0.2 eV. Each energy had a search for lower electronic states. rev-vdW-DF2's also tested for a magnet, and the other methods have spin only where it found one. Wavenumbers are with the slab held still, so by the reduced mass the stretch of a bond to one of its atoms is too low, by up to about half where that atom is much the lighter. Reactants and products are each at their lowest found, and apart, from runs that aren't among those timed here. Atoms count as bonded within 1.22 times the sum of their covalent radii plus 0.1 Å, and hollows of different stacking aren't told apart.", "search": "The learned potential PET-MAD began 32 scans, and refined the lowest, which it also tried at 24 other places. Another learned potential climbed from 32 copies of the lowest tops. DFT tried 3 of the lowest paths, and a lower one may exist. Moves between sites and conformers are taken to be faster than the step. One calculator jumped between all these structures, which is the likely cause of any warning on its trajectory's energy.", "known_errors": ["Against 15 barriers of small molecules on Ru, Rh, Ir and NiAl, derived from measurements (three are those of functionals that match molecular beams, one of them RPBE), the mean absolute error was 0.41 eV (46% of the mean size) in rev-vdW-DF2, 0.50 (55%) in r²SCAN+rVV10, 0.35 (39%) in optB88-vdW and 0.16 (18%) in RPBE. On average rev-vdW-DF2 put the 7 from the gas 0.56 eV (77%) too low, the 5 splittings on the surface 0.29 eV (31%) too low and the 3 recombinations 0.28 eV (22%) too high. In rev-vdW-DF2, 29 differences between them of over 0.2 eV (0.87 on average) were 58% off, and 86% had the right sign. So rev-vdW-DF2 missed our pass mark (0.2 eV and 25%, with differences under 50% off and 85% right in sign). RPBE met it. Trends between faces are barely tested. No measured case had a halogen, a precursor or a large ligand, or was on Mo or a silicide.", "In all 26 whole reactions that were checked against tabulated enthalpies (of metal halides, carbonyls and RuO₄), all four methods put the way from the gaseous precursor to the film too far uphill, by a mean 1.6 to 1.9 eV a molecule (47% to 57% of the mean size). Their spread doesn't show this error, and how it's shared among the steps is unknown.", "A random 162 steps were searched again on PET-MAD alone, about three times as hard and from another seed. In rev-vdW-DF2 its top was over 0.1 eV lower (about 14% of a typical barrier) in 24, and that much higher in 11. Only 10 of the lower ones were converged saddles that lead to the products, and those were at most 0.5 eV lower.", "As a test of the program alone, VASP made r²SCAN+rVV10 single points on the same structures for 1099 steps of smaller fragments without spin. Its barriers differed from our DFT code's by a mean 0.004 eV (0.6% of their mean size), and by at most 0.03."], "outcome": "The top is a saddle that was converged on DFT's forces, with a negative curvature along its mode. DFT relaxations from its two sides gave the structures before and after it. Those could stop at 0.05 eV/Å, so either may be a shelf and no true minimum.", "top_above_the_reactants_eV": {"rev-vdW-DF2": 0.35, "r²SCAN+rVV10": 0.47, "optB88-vdW": 0.31, "RPBE": 0.12, "range": "0.35 eV, 112% of their mean size (0.16 eV without RPBE)"}, "reaction_energy_eV": {"rev-vdW-DF2": -0.08, "r²SCAN+rVV10": 0.03, "optB88-vdW": -0.14, "RPBE": -0.8, "range": "0.83 eV, 316% of their mean size (0.17 eV without RPBE)", "signs": "too near zero to tell"}, "rates": {"about": "By transition-state theory, at kT/h over the highest in free energy of the top and the two sides, with no tunnelling, diffusion or count of equivalent paths. Where two fragments meet, a constant is per site, and is to be multiplied by both coverages. The adsorbate's atoms vibrate harmonically on a rigid slab, with imaginary modes and those under 50 cm⁻¹ raised to that, which understates the entropy of what is loosely bound.", "°C": [200, 300, 400], "forward": {"rev-vdW-DF2_zero_point_change_to_the_top_eV": -0.05, "rev-vdW-DF2_prefactor_over_the_top_at_300_°C_per_s": "3.1e+13", "log10_rate_constant_per_s": {"rev-vdW-DF2": [10.2, 10.8, 11.3], "r²SCAN+rVV10": [9.0, 9.8, 10.4], "optB88-vdW": [10.7, 11.2, 11.6], "RPBE": [12.7, 12.9, 13.0], "range": [3.7, 3.1, 2.6], "range_without_RPBE": [1.7, 1.4, 1.2]}}, "backward": {"rev-vdW-DF2_zero_point_change_to_the_top_eV": -0.04, "rev-vdW-DF2_prefactor_over_the_top_at_300_°C_per_s": "1.2e+12", "log10_rate_constant_per_s": {"rev-vdW-DF2": [7.9, 8.7, 9.2], "r²SCAN+rVV10": [7.8, 8.5, 9.1], "optB88-vdW": [7.7, 8.5, 9.0], "RPBE": [2.7, 4.3, 5.5], "range": [5.2, 4.4, 3.7], "range_without_RPBE": [0.2, 0.2, 0.2]}}}, "in_rev-vdW-DF2": {"apart": {"Ni(CH3NC(CH3)NCH2)(Me-amd)*": "Ni to 2 Al and 2 Ni; C to 1 Ni; N to 1 Al and 1 Ni; N to 1 Al (×3)", "Ni(Me-amd)*": "Ni to 2 Al and 2 Ni; N to 1 Al", "CH3NC(CH3)NCH2*": "C to 1 Ni; N to 1 Al and 1 Ni; N to 1 Al"}, "along_the_path": {"before": {"eV_against_the_top_on_the_structures_mesh": -0.07, "parting_Ni1–N11_Å": 2.04, "bonded": "Ni to 1 Al and 2 Ni; C to 1 Al and 1 Ni; N to 1 Al and 1 Ni; N to 1 Al (×2)"}, "top": {"eV_against_the_top_on_the_structures_mesh": 0.0, "parting_Ni1–N11_Å": 2.39, "bonded": "Ni to 2 Al and 2 Ni; C to 1 Ni; N to 1 Al and 1 Ni; N to 1 Al (×2)"}, "after": {"eV_against_the_top_on_the_structures_mesh": -0.4, "parting_Ni1–N11_Å": 3.56, "bonded": "Ni to 2 Al and 2 Ni; C to 1 Ni; N to 1 Al and 1 Ni; N to 1 Al (×2)"}}, "at_the_top": {"bonds_to_the_slab_Å": {"Ni1–Al(s)": [2.35, 2.93], "Ni1–Ni(s)": [2.39, 2.44], "C2–Ni(s)": [2.04], "N5–Al(s)": [2.02], "N5–Ni(s)": [2.04], "N11–Al(s)": [2.03], "N20–Al(s)": [1.96]}, "own_bonds_Å": {"C2–N5": 1.48, "N5–C6": 1.38, "C6–C7": 1.5, "C6–N11": 1.35, "N11–C12": 1.47, "C16–N20": 1.47, "N20–C21": 1.36, "C21–C22": 1.51, "Ni1–N26": 1.9, "C21–N26": 1.32, "N26–C27": 1.47}, "bader_charge_e": -2.03, "bader_charges_e": {"Ni1": -0.05, "C2": -0.0, "N5": -1.28, "C6": 0.85, "C7": 0.03, "N11": -1.31, "C12": 0.32, "C16": 0.3, "N20": -1.33, "C21": 1.01, "C22": 0.01, "N26": -1.11, "C27": 0.32}, "work_function_eV": {"clean": 4.87, "with_it": 3.58}, "d_band_centre_of_the_bonded_atoms_when_clean_eV": -1.54, "largest_move_of_a_slab_atom_Å": 0.33, "wavenumbers_cm-1": "127i 47 75 77 89 92 107 115 120 129 147 159 185 198 202 215 218 233 237 254 270 278 301 319 359 366 412 453 481 511 521 551 590 621 641 788 810 916 963 983 996 1002 1016 1063 1081 1081 1094 1095 1111 1121 1127 1135 1146 1290 1322 1345 1348 1361 1379 1390 1403 1407 1412 1419 1425 1430 1433 1437 1442 1445 1455 1458 1515 2806 2873 2893 2909 2925 2927 2948 2948 2955 2956 2970 2975 2990 3005 3016 3061 3064", "structure_Å": "Ni1 0.00 0.00 1.58; C2 2.72 -2.66 1.62; H3 3.10 -1.84 2.26; H4 2.94 -3.61 2.15; N5 1.27 -2.54 1.38; C6 0.39 -2.23 2.40; C7 0.86 -2.25 3.82; H8 0.14 -1.79 4.50; H9 1.82 -1.74 3.92; H10 1.00 -3.30 4.13; N11 -0.91 -2.17 2.04; C12 -1.96 -2.03 3.05; H13 -1.76 -1.20 3.75; H14 -2.90 -1.82 2.53; H15 -2.08 -2.96 3.62; C16 4.56 0.28 2.91; H17 5.10 -0.49 2.33; H18 5.22 1.17 2.93; H19 4.45 -0.09 3.95; N20 3.26 0.51 2.28; C21 2.33 1.14 3.05; C22 2.79 2.07 4.15; H23 3.84 2.33 4.04; H24 2.21 3.00 4.13; H25 2.65 1.62 5.15; N26 1.03 0.97 2.85; C27 0.09 1.78 3.64; H28 -0.94 1.48 3.37; H29 0.17 2.86 3.42; H30 0.21 1.62 4.72; Al(s) -1.36 2.10 0.05; Al(s) 1.03 -1.22 -0.14; Ni(s) 0.99 1.33 -0.21; Ni(s) -1.41 -0.32 -0.32; Ni(s) 3.50 -2.11 -0.18; Ni(s) 0.87 -3.79 -0.19; Al(s) -1.43 -2.81 0.19; Al(s) 3.32 0.47 0.32"}}, "notes": ["Whatever has over nine atoms other than H is in a wider cell than the rest. Each energy is taken against its own cell's clean slab."], "run_times": ["a search for a fragment's poses with the learned potential PET-MAD (142 atoms): 1,847 s on 16 vCPUs (AMD EPYC).", "a search for a step's saddles with the learned potential PET-MAD (142 atoms): 2,552 s on 16 vCPUs (AMD EPYC).", "rev-vdW-DF2 search for a saddle and its ends in our DFT code, with the learned potential PET-MAD choosing the steps (142 atoms): 1,584 s on 16 vCPUs (AMD EPYC).", "rev-vdW-DF2 relaxation of a slab in our DFT code (112 atoms): 39 s on 16 vCPUs (AMD EPYC).", "rev-vdW-DF2 single point on a slab in our DFT code, with a search for lower electronic states, 3 runs (112 to 142 atoms): 30 to 515 s each on 16 vCPUs (AMD EPYC).", "r²SCAN+rVV10 single point on a slab in our DFT code, with a search for lower electronic states, 2 runs (112 to 142 atoms): 181 to 430 s each on 16 vCPUs (AMD EPYC).", "optB88-vdW single point on a slab in our DFT code, with a search for lower electronic states, 2 runs (112 to 142 atoms): 49 to 136 s each on 16 vCPUs (AMD EPYC).", "RPBE single point on a slab in our DFT code, with a search for lower electronic states, 2 runs (112 to 142 atoms): 39 to 101 s each on 16 vCPUs (AMD EPYC).", "searches for saddles and their ends with a learned potential, and not DFT (142 atoms): 24 s on one shared H100.", "rev-vdW-DF2 force constants of an adsorbate by finite differences in our DFT code, 5 runs (142 atoms): 1,259 to 1,742 s each on 16 vCPUs (AMD EPYC)."]}